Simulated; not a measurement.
{"formula": "C6H16Cl2N2", "space_group": "P2_1/c", "property": "effective masses", "method": {"name": "r²SCAN+rVV10 without spin–orbit coupling or phonons, as the bare bands' conductivity masses, averaged over each edge's carriers at 300 K", "program": "The DFT code and BoltzTraP2 26.3.1"}, "notes": ["A carrier's mass is the harmonic mean over directions.", "The distance to the next band is the least at one k-point, among the states within 0.1 eV of the edge.", "Coordinates of k are in the reciprocal axes of the conventional cell.", "The remaining notes are on the crystal's structure and ground state.", "In a crystal of molecules, the gap in r²SCAN+rVV10 was typically 35 to 45% narrower than by G₀W₀ in our tests."], "caution": "Some of these results are doubtful; see the notes after them.", "structure": {"cell": {"a": 5.194, "b": 14.756, "c": 7.364, "beta": 123.01}, "sites": [["C", "4e", 0.1667, 0.0847, 0.0888], ["C", "4e", 0.1821, 0.5824, 0.5362], ["C", "4e", 0.3059, 0.5052, 0.7004], ["H", "4e", 0.2021, 0.2213, 0.1816], ["H", "4e", 0.2069, 0.1493, 0.3573], ["H", "4e", 0.2372, 0.1019, -0.0226], ["H", "4e", 0.2507, 0.5728, 0.4205], ["H", "4e", 0.2448, 0.5179, 0.8192], ["H", "4e", 0.2782, 0.6468, 0.6191], ["H", "4e", 0.5227, 0.1596, 0.3473], ["H", "4e", 0.4436, 0.0031, 0.7121], ["N", "4e", 0.284, 0.1583, 0.2543], ["Cl", "4e", 0.0095, 0.1517, 0.5438]], "relaxed_in": "r²SCAN+rVV10", "starting_structure": "a measured one from the Crystallography Open Database"}, "values": {"electron_mass_mₑ": 1.4, "electron_masses_by_direction_mₑ": {"at 16° from a": 0.88, "along b": 2.0, "at 16° from the normal to the ab plane": 2.0}, "electron_density_of_states_mass_mₑ": 1.9, "effective_density_of_conduction_states_at_300_K_per_cm3": 6.7e+19, "conduction_bottom_at": "near k = (0.03, 0, 0.04)", "distance_to_the_next_conduction_band_eV": 0.0, "hole_mass_mₑ": 3.7, "hole_masses_by_direction_mₑ": {"at 9° from c": 1.7, "at 9° from the normal to the bc plane": 7.7, "along b": 11}, "hole_density_of_states_mass_mₑ": 6.4, "effective_density_of_valence_states_at_300_K_per_cm3": 4e+20, "valence_top_at": "near k = (0.5, 0, −0.4)", "distance_to_the_next_valence_band_eV": 0.0}, "ground_state": {"method": "r²SCAN+rVV10", "program": "dft", "energy_above_hull_meV_per_atom": 62, "magnetic_order": "none"}, "notes_on_the_results": {"on_the_method": {"known_error": "We have no test on crystals of molecules or on bands as narrow as its holes', whose masses depend strongly on the functional, and whose real carriers often hop as small polarons."}}, "run_times": {"this_property": ["r²SCAN+rVV10 single point with band energies, 7 runs (52 atoms, 20 k-points): from 6 s (bands at 44 k-points) to 34 s (bands at 320 k-points) on 16 vCPUs (AMD EPYC), summing to 2.2 min.", "BoltzTraP2, band interpolation and Boltzmann transport (52 atoms, 12 bands, 617 irreducible k-points): 18 s on 4 vCPUs (Intel Xeon).", "Together these used 37 vCPU-minutes."]}}